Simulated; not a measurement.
{"formula": "Y2OSe2", "space_group": "Pnma", "property": "spin–orbit splittings at the band edges", "method": {"name": "r²SCAN with spin–orbit coupling", "program": "dft", "known_error": "In our tests on 11 semiconductors with no atom heavier than tellurium, r²SCAN's split-off energies were typically 5% under the measured ones (in Carrier and Wei, arXiv:cond-mat/0403409), while its gaps are usually too narrow, and its spin splittings have had only one test against measurement (Sakano et al., arXiv:1205.3005)."}, "notes": ["The bands, and so the gap, were made self-consistent with spin–orbit coupling, with no atom moved.", "The crystal has an inversion, which with time reversal keeps every level twofold, so no band's spins are split.", "The remaining notes are on the crystal's structure and ground state.", "The gap in r²SCAN is typically 20 to 30% too narrow, by our tests."], "caution": "Some of these results are doubtful; see the notes after them.", "values": {"r²SCAN_gap_without_the_coupling_eV": 2.19, "r²SCAN_gap_with_the_coupling_eV": 2.13, "valence_top_at": "Γ", "conduction_bottom_at": "Γ", "valence_spin_splitting_meV": 0, "valence_spin_splitting_coefficient_α_eV_Å": 0, "conduction_spin_splitting_meV": 0, "conduction_spin_splitting_coefficient_α_eV_Å": 0}, "structure": {"cell": {"a": 16.098, "b": 3.911, "c": 6.992}, "sites": [["Y", "4c", 0.0381, 0.25, 0.1963], ["Y", "4c", 0.1593, 0.25, 0.759], ["O", "4c", 0.0301, 0.25, 0.8729], ["Se", "4c", 0.318, 0.25, 0.5512], ["Se", "4c", 0.402, 0.25, 0.0108]], "relaxed_in": "r²SCAN", "starting_structure": "a guess, made by putting other elements into another crystal's structure, and relaxing or resizing it with learned potentials"}, "ground_state": {"method": "r²SCAN", "program": "dft", "energy_above_hull_meV_per_atom": 13, "magnetic_order": "none"}, "notes_on_the_results": {"notes": ["Without the coupling, the valence edge at Γ has three levels within 289 meV. With it, the second pair of levels there lies 190 meV lower than the first, and the third 455 meV lower. The closest fit to one threefold level has a split-off energy of 303 meV. That doesn't count as a value, since without the coupling another level lies only 182 meV beyond them, and may be among those pairs.", "Without the coupling, the conduction edge isn't a threefold level that lies clear of the other bands, so it gets no split-off energy.", "The remaining notes are on the crystal's structure and ground state.", "An estimate puts this formula's other structure higher. It rests on a stored DFT result in the DFT code's r²SCAN+rVV10, shifted by a fit to the scale of the DFT code's r²SCAN. Only the shift depends on a structure that a learned potential relaxed."]}, "run_times": {"this_property": ["r²SCAN+SOC single point with band energies (20 atoms, 24 k-points, with a search for the band edges over many further k-points): 25 s on 16 vCPUs (AMD EPYC)."]}}